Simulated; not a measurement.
{"formula": "Sr2YbAsCl3", "space_group": "P4/mmm", "property": "spin–orbit splittings at the band edges", "method": {"name": "r²SCAN with spin–orbit coupling", "program": "dft", "known_error": "In our tests on 11 semiconductors with no atom heavier than tellurium, r²SCAN's split-off energies were typically 5% under the measured ones (in Carrier and Wei, arXiv:cond-mat/0403409), while its gaps are usually too narrow, and its spin splittings have had only one test against measurement (Sakano et al., arXiv:1205.3005)."}, "notes": ["The bands, and so the gap, were made self-consistent with spin–orbit coupling, with no atom moved.", "The remaining notes are on the crystal's structure and ground state.", "r²SCAN binds trivalent Yb too weakly, by about 0.6 eV for each Yb atom beyond its usual error, and divalent YbCl₂ by 0.4, in our tests against measurement.", "r²SCAN puts ytterbium's filled 4f states too high, so the real gap may be much wider than r²SCAN's.", "With spin–orbit coupling a gap in r²SCAN+rVV10 is usually too narrow, so it needn't be nearer the real one than the gap without."], "values": {"r²SCAN_gap_without_the_coupling_eV": 0.38, "r²SCAN_gap_with_the_coupling_eV": 0.0}, "structure": {"cell": {"a": 5.981, "c": 5.833}, "sites": [["Sr", "2e", 0, 0.5, 0.5], ["Yb", "1a", 0, 0, 0], ["As", "1b", 0, 0, 0.5], ["Cl", "1d", 0.5, 0.5, 0.5], ["Cl", "2f", 0, 0.5, 0]], "relaxed_in": "r²SCAN+rVV10", "starting_structure": "a calculated one from the Open Quantum Materials Database"}, "ground_state": {"method": "r²SCAN+rVV10", "program": "dft", "energy_above_hull_meV_per_atom": 83, "magnetic_order": "none"}, "notes_on_the_results": {"notes": ["With the coupling any gap is under 0.05 eV in this functional, so there are no band edges to tell of.", "The remaining notes are on the crystal's structure and ground state.", "Spin–orbit coupling takes the ground state's density of states at the Fermi level from 0.00 to 1.53 per eV per atom."]}, "run_times": {"this_property": ["r²SCAN single point, 2 runs (7 atoms): 10 s (48 k-points) and 10 s (200 k-points) on 4 vCPUs (Intel Xeon).", "r²SCAN single point with band energies, 2 runs (7 atoms, 108 k-points): 10 s (bands at 3 k-points) and 30 s (bands at 88 k-points) on 4 vCPUs (Intel Xeon).", "r²SCAN+SOC single point with band energies (7 atoms, 5×5×5 k-mesh, with a search for the band edges over many further k-points): 12 s on 16 vCPUs (Intel Xeon).", "Together these used 7.2 vCPU-minutes."]}}